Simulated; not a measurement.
{"formula": "Cd2MnSe3", "space_group": "Cc", "property": "effective masses", "method": {"name": "r²SCAN+rVV10 without spin–orbit coupling or phonons, as the bare bands' conductivity masses, averaged over each edge's carriers at 300 K", "program": "The DFT code and BoltzTraP2 26.3.1", "known_error": "We have no test on magnets, whose masses depend strongly on the functional."}, "notes": ["A carrier's mass is the harmonic mean over directions.", "The distance to the next band is the least at one k-point, among the states within 0.1 eV of the edge.", "The masses are averaged over magnetic domains.", "The moments are held in their order, which a real crystal may have lost at 300 K. Another order, even of nearly the same energy, can halve or double a heavy mass.", "The remaining notes are on the crystal's structure and ground state.", "Without a U, the gap in r²SCAN+rVV10 of a compound with moments on an open d shell can be several times too narrow.", "r²SCAN+rVV10 can choose the wrong magnetic order, or give one to a crystal that really has none."], "values": {"electron_mass_mₑ": 0.19, "electron_density_of_states_mass_mₑ": 0.18, "effective_density_of_conduction_states_at_300_K_per_cm3": 1.9e+18, "distance_to_the_next_conduction_band_of_its_spin_eV": 1.24, "hole_mass_mₑ": 1.5, "hole_masses_by_direction_mₑ": {"along b": 1.0, "along a": 1.3, "normal to the ab plane": 4.1}, "hole_density_of_states_mass_mₑ": 2.9, "effective_density_of_valence_states_at_300_K_per_cm3": 1.3e+20, "distance_to_the_next_valence_band_of_its_spin_eV": 0.01}, "structure": {"cell": {"a": 7.36, "b": 12.747, "c": 7.345, "beta": 109.38}, "sites": [["Cd", "4a", 0, 0.0838, 0], ["Cd", "4a", 0.0013, 0.2526, 0.4999], ["Mn", "4a", 0.0018, 0.4192, 0.0018], ["Se", "4a", 0.119, 0.4231, 0.3657], ["Se", "4a", 0.1217, 0.2572, 0.8806], ["Se", "4a", 0.1383, 0.0841, 0.381]], "relaxed_in": "r²SCAN+rVV10", "starting_structure": "a calculated one from the Alexandria database"}, "ground_state": {"method": "r²SCAN+rVV10", "program": "dft", "energy_above_hull_meV_per_atom": 12, "magnetic_order": "antiferromagnetic"}, "notes_on_the_results": {"notes": ["The magnetic cell is twice as large as the crystal's primitive cell. That folds the bands, so the next band can be the same one, brought from another wavevector."]}, "run_times": {"this_property": ["r²SCAN+rVV10 single point with band energies, 6 runs (24 atoms, 75 k-points, spin-polarised): from 2.2 min (bands at 50 k-points) to 11 min (bands at 320 k-points) on 16 vCPUs, summing to 39 min.", "BoltzTraP2, band interpolation and Boltzmann transport (24 atoms, 12 bands, 669 irreducible k-points): 33 s on 4 vCPUs (AMD EPYC).", "Together these used 10 vCPU-hours."]}}